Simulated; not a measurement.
{"formula": "Cs2TiGe3O9", "space_group": "P6_3/m", "property": "band gap", "method": {"name": "HSE06, without phonons or spin–orbit coupling, but for the values that name the coupling", "program": "dft"}, "values": {"band_gap_eV": 4.93, "gap_type": "indirect", "valence_top_at": "M", "conduction_bottom_at": "Γ", "least_direct_gap_eV": 5.0, "least_direct_gap_at": "M", "band_gap_with_spin_orbit_eV": 4.93}, "structure": {"cell": {"a": 7.219, "c": 10.425}, "sites": [["Cs", "4f", "1/3", "2/3", 0.0573], ["Ti", "2b", 0, 0, 0], ["Ge", "6h", 0.3694, 0.1398, 0.25], ["O", "6h", 0.4948, 0.4226, 0.25], ["O", "12i", 0.0339, 0.7962, 0.6077]], "relaxed_in": "r²SCAN", "starting_structure": "a measured one from the Crystallography Open Database"}, "ground_state": {"method": "r²SCAN", "program": "dft", "energy_above_hull_meV_per_atom": 0, "band_gap_eV": 3.64, "magnetic_order": "none"}, "notes_on_the_results": {"notes": ["Spin–orbit coupling doesn't change the gap in r²SCAN on this structure, and so is taken not to change HSE06's."], "on_the_method": {"known_error": "In our tests on 35 oxides of early transition metals to which it gave over 4 eV, HSE06's gap was always wider than the measured one, mostly an edge of absorption, by 1.0 eV on average."}}, "run_times": {"this_property": ["HSE06 single point with band energies (30 atoms, 18 k-points, bands at 2 k-points): 37 s on 16 vCPUs (AMD EPYC).", "r²SCAN+SOC single point with band energies (30 atoms, 48 k-points, with a search for the band edges over many further k-points): 24 s on 16 vCPUs (AMD EPYC).", "Together these used 16 vCPU-minutes.", "Of these, the runs added for a study of the band edges with spin–orbit coupling (methods run: r²SCAN+SOC) used 6.4 vCPU-minutes.", "A calculation may also rest on runs that weren't added for it."]}}